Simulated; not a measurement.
{"formula": "Ca5ZnO6", "space_group": "C2/m", "property": "point defect", "of": {"defect": "Zn on Ca's site", "site": ["Ca", "4g", 0, 0.3361, 0]}, "method": {"name": "HSE06 supercell at one k-point, with the atoms held where r²SCAN left them after a search in PBEsol, and corrected for its size", "program": "VASP 6.6.1, with our DFT code for the band gap and the permittivities, and pydefect 0.10.1 for the correction", "known_error": "This sort of defect wasn't checked systematically, but donors' levels deeper than 0.1 eV were 0.3 eV from measured ones on average, and anion vacancies' 0.5 eV; it binds localised holes less deeply than our study in r²SCAN, by up to 2 eV in the widest gaps."}, "notes": ["An electron that might trap itself beside it wasn't sought.", "The remaining notes are on the crystal's structure and ground state.", "The gap in r²SCAN is typically 20 to 30% too narrow, by our tests."], "caution": "Some of these results are doubtful; see the notes after them.", "values": {"stable_charges": null, "transition_levels": null}, "structure": {"cell": {"a": 5.769, "b": 10.009, "c": 5.758, "beta": 109.37}, "sites": [["Ca", "2a", 0, 0, 0], ["Ca", "4g", 0, 0.3361, 0], ["Ca", "4h", 0, 0.1672, 0.5], ["Zn", "2d", 0, 0.5, 0.5], ["O", "4i", 0.2589, 0, 0.7417], ["O", "8j", 0.2444, 0.3381, 0.7465]], "relaxed_in": "r²SCAN", "starting_structure": "a calculated one from the Alexandria database"}, "ground_state": {"method": "r²SCAN", "program": "our DFT code", "energy_above_hull_meV_per_atom": 58, "magnetic_order": "none"}, "notes_on_the_results": {"notes": ["Charges from +4 to −2 were calculated, in a supercell of 72 atoms whose images lie 10.0 Å apart. There, at one mean-value k-point, away from Γ, VASP relaxed 27 defect structures with PBEsol, and then, with r²SCAN, the best at each charge that the defect held. A relaxation stops, often at its first step in the second functional, once it is predicted to gain under 4 meV more in the first or 8 meV in the second, and that gain is counted. One that runs out of steps may have up to 50 meV left. The size correction (after Kumagai and Oba) uses a static permittivity of 27 to 72 by axis. Of three sites it is on the one that is lowest at a charge of 0, by 0.04 and 0.08 eV in PBEsol. Its other charges were started only there, and on another site its levels may differ.", "VASP then ran HSE06 on five of the defect's structures and on the perfect cell, with the atoms held. Those are the states that were stable in r²SCAN or might become so, and the hybrid hasn't tested any other charge. The valence-band top is the perfect cell's highest level, moved by r²SCAN's step from its k-point to the true top, and the gap of 5.1 eV is HSE06's by our DFT code.", "Its levels in HSE06 aren't settled, since the study in r²SCAN, with self-interaction taken out, traps a hole on it, and the hybrid binds it less than that study does, and by under 0.6 eV if at all, on a structure from that study.", "Counting from the valence-band top, the study from r²SCAN's energies, in the same gap, has (+1/0) at 0.98 eV; (0/−2) at 4.47 eV. That study's energy at a charge of +1 isn't plain r²SCAN's, whose self-interaction tends to spread a carrier. The trapped hole's energy is taken from its orbital, as calculated in the same structure without that carrier. Not all of that study's levels are settled.", "These further numbers aren't settled. By HSE06's own states, at +2, +1, 0, −1 and −2, the metastable (+1/0) lies 0.47 eV above the valence-band top, (+2/0) lies 0.57 eV above the valence-band top and (0/−2) lies 0.59 eV below the conduction-band bottom."]}, "run_times": {"this_property": ["Our DFT code, r²SCAN single point (12 atoms, 4×4×4 k-mesh): 4 s on 4 vCPUs (AMD EPYC 9R45).", "Our DFT code, HSE06 single point with band energies (12 atoms, 36 k-points, bands at 4 k-points): 48 s on 16 vCPUs (AMD EPYC).", "Our DFT code, r²SCAN single point with band energies (12 atoms, 5×5×5 k-mesh, bands at 4 k-points): 12 s on 4 vCPUs (AMD EPYC).", "Our DFT code, r²SCAN DFPT Γ-point phonons, permittivity and Born charges with their ground state (12 atoms, 4×4×4 k-mesh, further k-points of its own for the field's response): 31 s on 16 vCPUs (AMD EPYC).", "pydefect, finite-size charge corrections, 40 runs: 2 to 7 s each on 4 vCPUs, summing to 1.9 min.", "Its runs, timed or not, include those on the perfect crystal, and the semilocal search for the defect's structures."]}}